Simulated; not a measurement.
{"formula": "TlYGeCl6", "space_group": "P312", "property": "relaxed structure and formation energy", "method": {"name": "r²SCAN+rVV10", "program": "our DFT code"}, "notes": ["A learned potential took the relaxation's first steps, and DFT finished it. No distortion of lower symmetry was looked for, except any that an order of spins or orbitals brings, so the crystal may be unstable against one.", "The values with spin–orbit coupling rest on a further run, with no atom moved. All the others leave it out. In our tests on six compounds, our DFT code and VASP differed by 0.01 eV per atom on average in the coupling's effect on the formation energy.", "The hull is built from a list of measured and predicted phases of these elements, in the same method. Most of those were relaxed by a learned potential and then loosely by DFT, which in a few left the potential's cell as it was.", "In our tests the cohesive energies of 22 transition metals missed by 0.4 eV per atom on average, and a compound carries its elements' errors in proportion.", "Without spin–orbit coupling, which lowers free atoms of Tl, Pb, Bi and Po, the cohesive energy is too high.", "Our list of phases has no other structure of this formula, so none was compared.", "The gap of a halide in r²SCAN+rVV10 is typically 25 to 35% too narrow, by our tests.", "With spin–orbit coupling a gap in r²SCAN+rVV10 is usually too narrow, so it needn't be nearer the real one than the gap without."], "values": {"formation_energy_eV_per_atom": -1.765, "energy_above_hull_meV_per_atom": 53, "cohesive_energy_eV_per_atom": 3.84, "band_gap_eV": 3.96, "gap_is_direct": false, "least_direct_gap_eV": 4.15, "density_g_per_cm3": 3.51, "volume_Å3_per_atom": 30.45, "magnetic_order": "none", "formation_energy_with_spin_orbit_eV_per_atom": -1.744, "band_gap_with_spin_orbit_eV": 3.75, "least_direct_gap_with_spin_orbit_eV": 3.97, "dimensions_of_bonding": 3, "is_polar": false, "nearest_neighbours_Å": {"Y–Cl": 2.64, "Ge–Cl": 2.66, "Tl–Cl": 3.15}, "neighbours": {"Tl": "6 Cl at 3.15 Å [TlCl₆ octahedron]", "Y": "6 Cl at 2.64 Å [YCl₆ octahedron, angles 82 to 97°]", "Ge": "6 Cl at 2.66 Å [GeCl₆ octahedron, angles 82 to 97°]", "Cl": "1 Y at 2.64 Å, 1 Ge at 2.66 Å and 1 Tl at 3.15 Å"}, "shortest_distances_of_other_pairs_Å": {"Y–Ge": 4.0}, "lowest_mixture_of_other_formulas": [{"formula": "TlY2Cl7", "space_group": "P2_1/c", "share_of_atoms": 0.37, "formation_energy_eV_per_atom": -2.433, "structure_is_by_analogy": true}, {"formula": "Tl2YCl5", "space_group": "Pnma", "share_of_atoms": 0.296, "formation_energy_eV_per_atom": -2.012, "structure_is_from": "Alexandria"}, {"formula": "GeCl4", "space_group": "P2_1/c", "share_of_atoms": 0.278, "formation_energy_eV_per_atom": -1.155, "structure_is_from": "the Materials Project"}, {"formula": "Ge", "share_of_atoms": 0.056}], "energy_above_that_mixture_meV_per_atom": 53}, "structure": {"cell": {"a": 6.925, "c": 6.597}, "sites": [["Tl", "1a", 0, 0, 0], ["Y", "1d", "1/3", "2/3", 0.5], ["Ge", "1f", "2/3", "1/3", 0.5], ["Cl", "6l", 0.002, 0.376, 0.2712]], "relaxed_in": "r²SCAN+rVV10", "before_relaxation": {"source": "a calculated one from the Alexandria database", "space_group": "P312", "cell": {"a": 6.998, "c": 6.998}, "sites": [["Tl", "1a", 0, 0, 0], ["Y", "1d", "1/3", "2/3", 0.5], ["Ge", "1f", "2/3", "1/3", 0.5], ["Cl", "6l", 0.0033, 0.3721, 0.2848]]}}, "notes_on_the_results": {"notes": ["Through its 6 Cl, Tl shares corners with 6 Y and 6 Ge. Through its 6 Cl, Y shares edges with 3 Ge, and corners with 6 Tl. Through its 6 Cl, Ge shares edges with 3 Y, and corners with 6 Tl.", "The formation energy is relative to hcp Tl, hcp Y (ferromagnetic in r²SCAN+rVV10, unlike the real metal; the moments lower that metal by about 40 meV per Y atom), diamond Ge and Cl₂ molecules.", "No moments survive from a start with parallel spins.", "The band gap is indirect, from Γ to a point near k = (0.67, −0.33, 0.1). The least direct gap lies at a point near k = (0.67, −0.33, 0.14). Here k is in the reciprocal axes of the conventional cell."], "on_the_method": {"known_error": "On compounds with a large volume per atom in our tests, it missed measured formation enthalpies by 0.06 eV per atom and volumes by 1.7% on average. Its competing phases and elements may have used any of our builds. Put on one zero, their energies agreed within 0.13 meV per atom in nine of ten, but about one magnetic run in fifty ended in another state."}}, "run_times": {"relaxation_and_ground_state": ["The learned potential PET-MAD, first guess at the structure, which DFT may not use (9 atoms): 14 s on 4 vCPUs (Intel Xeon).", "Our DFT code, r²SCAN+rVV10 single point, 2 runs (9 atoms): 7 s (3×3×3 k-mesh) and 20 s (4×4×4 k-mesh, spin-polarised) on 4 vCPUs.", "Our DFT code, r²SCAN+rVV10 relaxation, 2 runs (9 atoms, 4×4×4 k-mesh): 15 s (2 steps) and 47 s (8 steps) on 4 vCPUs (Intel Xeon).", "Our DFT code, r²SCAN+rVV10 relaxation (9 atoms, 150 k-points, 2 steps): 7 s on 16 vCPUs (AMD EPYC).", "Our DFT code, r²SCAN+rVV10 single point with band energies, 3 runs (9 atoms, 4×4×4 k-mesh): from 11 s (bands at 21 k-points) to 20 s (bands at 10 k-points) on 4 vCPUs (Intel Xeon), summing to 50 s.", "Our DFT code, r²SCAN+rVV10+SOC single point with band energies, 2 runs (9 atoms, 3×3×3 k-mesh): 7 s (with a search for the band edges over many further k-points) and 8 s (bands at 11 k-points) on 16 vCPUs (AMD EPYC).", "Together these used 16 vCPU-minutes."]}}